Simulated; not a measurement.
{"formula": "MgIrPdGa", "space_group": "Pmmm", "property": "optical response and colour of a metal", "method": {"name": "r²SCAN", "program": "dft", "known_error": "In our tests on 21 metals, its reflectance near 633 nm missed the measured one by 4 percentage points in the median, but by 19 to 28 in copper, TiN and AuAl₂, and in an earlier test by 38 in VN."}, "notes": ["The spectrum is that of independent particles, without local fields or spin–orbit coupling. The free electrons' damping isn't calculated, but taken as 0.1 eV. The transitions between bands are smeared by 0.1 eV, and their lifetimes, which would smooth peaks and dips, are left out.", "A reflectance is a flat surface's at normal incidence, and the colour is that of its mirror reflection in daylight. They and ε are means over polarisations. The film is free-standing and has that mean ε, and the sunlight is AM1.5G. The sphere is far smaller than the wavelength, and a value for a range is a mean over photon energy.", "The lowest plasmon is taken as the first energy at which ε₁ rises through zero with an ε₂ under 2, or under 5 if that zero is sharp. The strongest peak of energy loss can lie far higher. Over 8 eV ε₁ often grazes zero, so the plasmon can be many eV wide, and another zero could have counted. Its energy hasn't been tested against measurement."], "structure": {"cell": {"a": 3.044, "b": 4.273, "c": 4.427}, "sites": [["Mg", "1a", 0, 0, 0], ["Ir", "1d", 0.5, 0, 0.5], ["Pd", "1f", 0.5, 0.5, 0], ["Ga", "1g", 0, 0.5, 0.5]], "relaxed_in": "r²SCAN", "starting_structure": "a calculated one from the Alexandria database"}, "values": {"unscreened_plasma_energy_of_free_electrons_eV": 5.71, "least_unscreened_plasma_energy_over_polarisations_eV": 4.73, "polarisation_of_plasmon_and_onset": "along b", "lowest_plasmon_eV": 19.1, "interband_onset_eV": null, "reflectance_percent": {"450 nm": 49, "550 nm": 52, "633 nm": 57, "650 nm": 58}, "permittivity_at_633_nm": {"ε1": -3.4, "ε2": 14}, "interband_ε2": {"0.5 eV": 32, "0.75 eV": 26, "1 eV": 26, "1.25 eV": 25, "1.5 eV": 18, "2 eV": 14, "3 eV": 9.8, "5 eV": 6.4}, "plasmonic_quality_−ε1/ε2_at_633_nm": 0.24, "colour_CIELAB": {"L*": 78, "a*": 1, "b*": 4, "C*": 5}, "sunlight_absorbed_by_an_opaque_piece_percent": 40, "daylight_through_a_10_nm_film_percent": 32, "width_of_hyperbolic_range_eV": 0.0, "absorption_of_a_small_sphere_in_water_um2_per_um3": {"400 to 700 nm": 21, "700 to 1350 nm": 5.7}, "mean_interband_ε2_from_800_to_2500_nm": 25}, "ground_state": {"method": "r²SCAN", "program": "dft", "energy_above_hull_meV_per_atom": 0, "magnetic_order": "none"}, "notes_on_the_results": {"notes": ["The free electrons' plasma energy is 5.71 eV (4.7 along a, 6.3 along b and 6.0 along c). The plasmon is given for light polarised along b, where the crystal conducts best. That polarisation's ε₁ first rises through zero at 3.14 eV, but with an ε₂ of 7.0 that is too damped to count as a plasmon. The lowest zero that is sharp, or has little loss, is the plasmon at 19.10 eV.", "Up to 8 eV, the mean ε₂ of the transitions between bands has a local peak of 8.3 at 6.0 eV. For light polarised along b, the ε₂ of the transitions between bands is already over 1 at 0.3 eV, the lowest energy that is looked at, so no onset is given. A clear window, in which it stays under 1 just above the plasmon, is looked for only where the plasmon lies under 5 eV.", "At 633 nm, by axis, ε is 5.1 + 18i along a, −7.9 + 13i along b and −7.4 + 13i along c. Depending on the polarisation, it reflects 48% along a, 62% along b and 61% along c, a contrast of 14 points.", "The absorption of a small sphere of it in water has no strong, clear peak between 0.5 and 5 eV, but rises to 53 μm² per μm³ by 5 eV. The sphere's plasmon needs ε₁ near −3.5 and a small ε₂.", "From 5.98 eV to 8 eV, the highest that is looked at, ε₁ is negative for one polarisation and positive for another, and that is the widest of several such stretches. But to count as hyperbolic it has to be larger in size than ε₂ in both, and no such range is 0.05 eV wide. Within that stretch it comes nearest at 7.19 eV, where ε is −0.48 + 5.2i along a, −1.2 + 5.0i along b and 1.2 + 4.9i along c."]}, "run_times": {"this_property": ["r²SCAN single point with independent-particle optics (4 atoms, 980 k-points, 490-point k-mesh for the optics, 60 bands, k·p interpolation between the k-points): 49 s on 4 vCPUs (AMD EPYC)."]}}